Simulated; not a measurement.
{"formula": "Mg2Ni3Ga", "space_group": "R-3m", "property": "surface energy and work function", "of": {"face": "(0 1 -1 2)", "termination": "half a plane of NiGa, with Mg at 0.85 Å beneath it as cut"}, "method": {"name": "r²SCAN on a slab", "program": "dft", "known_error": "In our r²SCAN tests, work functions were 0.2 eV too low on average and up to 0.7 (37 faces of 16 crystals), and five elements' mean surface energies within 21% of measurement; compounds' are untested."}, "notes": ["The slab has no spin, so any moment that Ni would take up at the face is left out.", "The surface stress is rough: in our test on one face of a metal, it went from 0.8 to 1.9 N/m with the mesh and the thickness.", "The cut leaves half of one plane on each side, and a face that ends in a whole plane can have very different values.", "The cut breaks 29.6 Mg–Ni (2.79 to 2.86 Å), 12.7 Mg–Ga (2.91 Å), 8.5 Mg–Mg (2.81 to 3.03 Å), 8.5 Ni–Ga (2.38 Å) and 8.5 Ni–Ni (2.49 Å) bonds per nm², for the two new faces together.", "The slab is bare and stoichiometric. A learned potential (PET-OMat) chose its cut and starting positions, from which r²SCAN relaxed it. A reconstruction may have been missed, and no other thickness was tried."], "values": {"surface_energy_J_per_m2": 1.7, "work_function_eV": 4.11, "tensile_surface_stress_averaged_over_directions_N_per_m": 1.5, "outer_atoms_move_out_from_slab_middle_A": {"Ga": 0.01, "Ni": -0.23}}, "structure": {"cell": {"a": 4.971, "c": 11.385}, "sites": [["Mg", "6c", 0, 0, 0.3766], ["Ni", "9d", 0.5, 0, 0.5], ["Ga", "3a", 0, 0, 0]], "relaxed_in": "r²SCAN", "starting_structure": "a calculated one from the Open Quantum Materials Database", "slab": {"atoms": 60, "thickness_A": 17.2, "surface_cell": {"a": 4.76, "b": 9.94, "gamma": 90.0}}}, "ground_state": {"method": "r²SCAN", "program": "dft", "energy_above_hull_meV_per_atom": 0, "magnetic_order": "none"}, "notes_on_the_results": {"notes": ["Another cut of this face gives 1.72 J/m², as the mean of its two sides."]}, "run_times": {"this_property": ["The learned potential PET-OMat, first guess at the structure, which DFT may not use (6 atoms): 11 s on 4 vCPUs (AMD EPYC).", "The learned potential PET-OMat, screening and relaxations of candidate slabs, 3 runs (at most 112 atoms): from 42 s (1 face) to 2.3 min (12 faces) on 16 vCPUs (AMD EPYC), summing to 4.3 min.", "r²SCAN relaxation in a fixed cell, 7 runs (cell with vacuum, 4 steps): from 25 s (24 atoms, 64 k-points) to 6.9 min (48 atoms, 40 k-points) on 16 vCPUs (Intel Xeon), summing to 15 min.", "r²SCAN single point, 10 runs: from 36 s (24 atoms, 121 k-points, cell with vacuum) to 4.0 min (48 atoms, 84 k-points, cell with vacuum) on 16 vCPUs (Intel Xeon), summing to 20 min.", "r²SCAN single point, 3 runs (6 atoms): from 46 s (2,448 k-points) to 99 s (2,508 k-points) on 4 vCPUs (Intel Xeon), summing to 3.3 min.", "Together these used 11 vCPU-hours.", "These runs were for 7 cuts of its faces together."]}}